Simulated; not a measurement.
{"formula": "Er2S3", "space_group": "P2_1/m", "property": "orbital make-up of the electronic states", "method": {"name": "r²SCAN, with Löwdin's projections of the states", "program": "our DFT code", "known_error": "In our tests on 61 crystals, our DFT code and VASP agreed within 0.05 eV on a centre and 1 point on a share nine times in ten, but another choice of orbitals often changes a share by 10 to 60% of itself, and typically moves a centre by 0.1 eV, or by 0.3 for an early metal's d and 0.7 for a metal's p."}, "notes": ["Our DFT code projects the states on free atoms' orbitals, made orthogonal by Löwdin's method, and our own script averages over energy, so counts and shares are approximate.", "A shell's centre is the mean energy of the middle 80% of its filled states, over all its element's atoms, and its marks are the means around their 10% and 90% points. Its count includes its share of the bonds, so a formally empty shell has one too.", "Energies are from the valence-band top, and states are counted down to −17 eV. A shell may have gaps between its marks, so its centre is a mean and needn't be a level. Weight in a distant band can pull a mark far out, and the centre too.", "The shares of the highest filled and the lowest empty state are means over any states that are degenerate with them. Those within 0.3 eV can differ, since a flatter band nearby can outweigh that state.", "The rest of the states lies in shells that aren't named, such as most elements' outer s, or in no orbital, as between the atoms. Most metals' empty p shells aren't projected on, so their neighbours' counts and shares take in part of that weight.", "The d shell of Er is wide enough to take in part of the neighbours' states, so its weight in the filled states can be too high.", "The remaining notes are on the crystal's structure and ground state.", "Er is calculated as trivalent, with its 4f electrons held in the core, so their moment and levels are left out. Its PAW file is pslibrary's, regenerated with an added f projector that was set by agreement with VASP.", "The gap in r²SCAN is typically 20 to 30% too narrow, by our tests."], "caution": "The crystal's structure or ground state is in some doubt; see the notes after the results.", "values": {"filled_shells": {"Er 5d": {"electrons_per_atom": 1.8, "centre_eV": null, "lower_mark_eV": null, "upper_mark_eV": -1.2}, "S 3p": {"electrons_per_atom": 4.7, "centre_eV": -2.29, "lower_mark_eV": -3.9, "upper_mark_eV": -0.9}}, "shares_within_0.3_eV_of_the_valence_band_top_percent": {"S 3p": 93, "Er 5d": 4, "the rest": 3}, "shares_within_0.3_eV_of_the_conduction_band_bottom_percent": {"Er 5d": 82, "S 3p": 11, "the rest": 6}, "shares_of_the_highest_filled_state_percent": {"S 3p": 96, "the rest": 3}, "shares_of_the_lowest_empty_state_percent": {"Er 5d": 80, "S 3p": 13, "the rest": 7}}, "structure": {"cell": {"a": 10.905, "b": 3.892, "c": 11.163, "beta": 108.82}, "sites": [["Er", "2e", 0.0439, 0.25, 0.1902], ["Er", "2e", 0.161, 0.25, 0.5836], ["Er", "2e", 0.4324, 0.25, 0.3317], ["Er", "2e", 0.6825, 0.25, 0.0032], ["S", "2e", 0.1104, 0.25, 0.9625], ["S", "2e", 0.3979, 0.25, 0.5634], ["S", "2e", 0.4772, 0.25, 0.1132], ["S", "2e", 0.7456, 0.25, 0.7768], ["S", "2e", 0.8088, 0.25, 0.2507], ["S", "2e", 0.9187, 0.25, 0.5983]], "relaxed_in": "r²SCAN", "starting_structure": "a calculated one from the Materials Project"}, "ground_state": {"method": "r²SCAN", "program": "our DFT code", "energy_above_hull_meV_per_atom": 17, "magnetic_order_without_4f_moments": "none"}, "notes_on_the_results": {"notes": ["Part of Er 5d lies far down, among the s bands, which pull its lower mark down to −11.9 eV, and can pull its centre too, which comes out at −3.76 eV, so neither is given as a value.", "The remaining notes are on the crystal's structure and ground state.", "The crystal lies 17 meV per atom above another structure of this formula, one built by analogy with a form of Tm₂S₃, in space group Ia-3."]}, "run_times": {"this_property": ["Our DFT code, r²SCAN single point with density of states (20 atoms, 63 k-points, 504-point k-mesh for the density of states): 63 s on 16 vCPUs (AMD EPYC)."]}}